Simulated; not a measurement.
{"material": "H-WSTe (Te–W–S from the bottom) on MoSe₂, parallel", "series": ["One layer on MoSe₂, parallel, on a common lattice: the upper layer changes", "H-WSTe (Te–W–S from the bottom) on one layer, parallel, on a common lattice: the lower layer changes"], "method": "Plane-wave PAW DFT in VASP, with static nuclei and a dipole correction, for a free-standing stack. It's relaxed in r²SCAN+rVV10 at 380 eV and 12×12 k-points, and again in each of rev-vdW-DF2, optB86b-vdW and LDA, on that method's own lattice. The layers are strained to one lattice, at which their tensions cancel, so there is no moiré. HSE06-D3(BJ) gives single points on the r²SCAN+rVV10 structures, at 350 eV and 9×9 k-points. Levels are generalised Kohn–Sham ones, on the mesh and the lines of symmetry, or for HSE06 on its mesh and at the main method's edges and valleys. Spin–orbit coupling is left out unless it's named, and starts with spin were tried in r²SCAN+rVV10. Each layer's type of structure is assumed, and it may never have been made in that form. The whole upper layer is shifted along the cell's long diagonal, and at each shift only its mean place in the plane is held. Each stacking keeps its symmetry, which in the hollows is threefold. Barriers and stresses are read from a Fourier series through those energies and slopes. Real bilayers switch by moving their walls, so the barrier gives no coercive field. The FFT grids are set by hand, so that compared runs share them, and VASP warns wherever one is under its accurate size.", "definitions": "In the eclipsed stacking the facing anions lie over each other, and the hollow ones are a third and two thirds of the cell's long diagonal from it. A stacking's letters are its planes' sites from the bottom, with capitals for the anions and a space between layers. Two layers are parallel if the sites run the same way from the first plane of each to its second. The binding energy is against the layers alone on the same lattice, per area of one interface, and a spacing is between the facing planes of atoms. The potential's step is the electrostatic potential in the vacuum above less that below, and so is positive where the dipole points up. An electron's vacuum level is that much higher below than above. The polarisation is the dipole per area, which is ε₀ times the step. The moved electrons are those that cross the middle of a gap as the layers are put together.", "known_errors": ["Against measurements, r²SCAN+rVV10's mean absolute error, as a share of their mean, is 16% for the steps of BN's and four dichalcogenides' parallel stacks of 2 to 6 layers (chiefly Wang et al., arXiv:2108.07659, and Cao et al., arXiv:2407.20303; 14 values, mostly too low; 18% in changes between like cases, with 13 of 16 the right way; mark met); 2.8% for a BN bilayer's steps up to 1.7 GPa (arXiv:2609.30491; 5 values, mostly too high; 13% in changes between like cases, with 10 of 10 the right way; mark met); 6% for the splittings at K between the layers of WSe₂ (2 values; 36% in changes between like cases, with 1 of 1 the right way; mark met); 7% for bilayers' shear modes (10 values, mostly too low; 29% in changes between like cases, with 4 of 4 the right way; mark met); 6% for their breathing modes (7 values, mostly too low; 48% in changes between like cases, with 5 of 5 the right way; mark met); 51% for a shear wall's width in WS₂ (Weston et al., arXiv:1911.12664, who don't define it; 1 value, too high; mark missed); 0.3% for hexagonal layers' lattice constants, against their bulk crystals' (11 values, mostly too high; 2.2% in changes between like cases, with 53 of 53 the right way; mark met); 1.6% for the distances between layers' middles, against their bulk crystals' (13 values, mostly too high; 3.4% in changes between like cases, with 67 of 67 the right way; mark met). The marks are our own, and were set beforehand.", "Barriers and binding energies weren't checked against measurements. In an early sample of these bilayers, the bridge's energy differs from the RPA's by 6% (40 cases, and 30% at worst) in r²SCAN+rVV10, and by 77% (40 cases, mostly above, and 124% at worst) in HSE06-D3(BJ). Neither the RPA nor HSE06-D3(BJ) has its own spacings, on which that energy depends steeply.", "The LDA has no long-range dispersion. Its binding energies in an early sample of bilayers differ from r²SCAN+rVV10's by 34% (144 cases, mostly below, and 50% at worst).", "In an early sample, Quantum ESPRESSO differs from VASP by 7% (47 cases, mostly below, and at worst −9.9 against +1.9 mV) in the step, and 11% (56 cases, mostly below, and 18% at worst) in the bridge's energy. Each such percentage is the sum of the differences' sizes over the sum of the values'. A later case can differ by more than the sample's worst.", "A Janus layer's own step differs between the codes through Quantum ESPRESSO's potentials, which were made for PBE. In one MoSSe layer its step is 11% under VASP's with PseudoDojo's and 5% over with SG15's, while harder potentials move VASP's by under 2%.", "Band edges and gaps weren't checked against measurements. These methods' gaps, HSE06's included, are usually under a free layer's quasiparticle gap."], "layers_from_the_bottom": [{"layer": "MoSe₂", "structure": "trigonal prismatic (H)", "r²SCAN+rVV10": {"own_lattice_constant_A": 3.302, "strain_percent": 0.72, "size_of_its_own_step_V": 0.0}}, {"layer": "H-WSTe (Te–W–S from the bottom)", "structure": "trigonal prismatic (H)", "r²SCAN+rVV10": {"own_lattice_constant_A": 3.35, "strain_percent": -0.72, "size_of_its_own_step_V": 1.475}}], "symmetry": "The two hollow stackings aren't related by symmetry, so they can differ in energy, and their dipoles needn't be opposite.", "lattice_constant_A": {"r²SCAN+rVV10": 3.326, "rev-vdW-DF2": 3.32, "optB86b-vdW": 3.317, "LDA": 3.272}, "binding_energy_in_the_lower_hollow_meV_per_A2": {"r²SCAN+rVV10": 22.07, "LDA": 13.78}, "stackings": {"first hollow": {"sites": "AbA BcB", "spacing_A": {"r²SCAN+rVV10": 3.508, "rev-vdW-DF2": 3.391, "optB86b-vdW": 3.404, "LDA": 3.305}, "potential's_step_mV": {"r²SCAN+rVV10": -1356.6, "rev-vdW-DF2": -1271.9, "optB86b-vdW": -1279.2, "LDA": -1234.5, "HSE06-D3(BJ)": -1430.8}, "upward_force_left_on_the_upper_layer_eV_per_A_per_cell": {"HSE06-D3(BJ)": -0.177}, "electrons_moved_up_1e12_per_cm2": {"r²SCAN+rVV10": [-3.94]}, "shear_mode_of_rigid_layers_per_cm": {"r²SCAN+rVV10": 13.2, "optB86b-vdW": 14.3, "LDA": 15.6}, "breathing_mode_of_rigid_layers_per_cm": {"r²SCAN+rVV10": 25.9, "rev-vdW-DF2": 27.1, "optB86b-vdW": 26.6, "LDA": 26.8}, "gap_eV": {"r²SCAN+rVV10": 0.486, "rev-vdW-DF2": 0.615, "rev-vdW-DF2 with spin–orbit coupling": 0.549, "optB86b-vdW": 0.625, "LDA": 0.756, "HSE06": 0.811}, "valence_and_conduction_edges_against_the_vacuum_above_eV": {"r²SCAN+rVV10": [-5.952, -5.466], "rev-vdW-DF2": [-6.013, -5.398], "rev-vdW-DF2 with spin–orbit coupling": [-5.95, -5.401], "optB86b-vdW": [-5.971, -5.346], "LDA": [-6.045, -5.289], "HSE06": [-6.169, -5.358]}, "their_places": {"r²SCAN+rVV10": ["Γ, with 2% and 98% on the layers from the bottom", "K, with 100% and 0% on the layers from the bottom"], "rev-vdW-DF2 with spin–orbit coupling": ["0.06 of the way from Γ to K, with 2% and 98% on the layers from the bottom", "K, with 100% and 0% on the layers from the bottom"], "HSE06": ["Γ, with 2% and 98% on the layers from the bottom", "K, with 100% and 0% on the layers from the bottom"]}}, "second hollow": {"sites": "AbA CaC", "energy_over_the_first_hollow_meV_per_cell": {"r²SCAN+rVV10": -8.06, "LDA": -12.55, "HSE06-D3(BJ)": -17.2}, "spacing_A": {"r²SCAN+rVV10": 3.448, "rev-vdW-DF2": 3.326, "optB86b-vdW": 3.336, "LDA": 3.217}, "potential's_step_mV": {"r²SCAN+rVV10": -1286.1, "rev-vdW-DF2": -1193.0, "optB86b-vdW": -1203.4, "LDA": -1135.8, "HSE06-D3(BJ)": -1362.5}, "upward_force_left_on_the_upper_layer_eV_per_A_per_cell": {"HSE06-D3(BJ)": -0.185}, "electrons_moved_up_1e12_per_cm2": {"r²SCAN+rVV10": [-6.05]}, "shear_mode_of_rigid_layers_per_cm": {"r²SCAN+rVV10": 15.5, "optB86b-vdW": 17.0, "LDA": 19.3}, "breathing_mode_of_rigid_layers_per_cm": {"r²SCAN+rVV10": 26.2, "rev-vdW-DF2": 27.4, "optB86b-vdW": 27.1, "LDA": 27.7}, "gap_eV": {"r²SCAN+rVV10": 0.542, "rev-vdW-DF2": 0.675, "rev-vdW-DF2 with spin–orbit coupling": 0.61, "optB86b-vdW": 0.683, "LDA": 0.828, "HSE06": 0.862}, "valence_and_conduction_edges_against_the_vacuum_above_eV": {"r²SCAN+rVV10": [-5.943, -5.401], "rev-vdW-DF2": [-6.001, -5.326], "rev-vdW-DF2 with spin–orbit coupling": [-5.939, -5.329], "optB86b-vdW": [-5.96, -5.277], "LDA": [-6.027, -5.199], "HSE06": [-6.16, -5.297]}, "their_places": {"r²SCAN+rVV10": ["Γ, with 2% and 98% on the layers from the bottom", "K, with 100% and 0% on the layers from the bottom"], "rev-vdW-DF2 with spin–orbit coupling": ["0.06 of the way from Γ to K, with 3% and 97% on the layers from the bottom", "K, with 100% and 0% on the layers from the bottom"], "HSE06": ["Γ, with 2% and 98% on the layers from the bottom", "K, with 100% and 0% on the layers from the bottom"]}}, "bridge": {"sites": "midway between the hollows", "energy_over_the_first_hollow_meV_per_cell": {"r²SCAN+rVV10": 9.81, "LDA": 12.42, "HSE06-D3(BJ)": 20.64}, "spacing_A": {"r²SCAN+rVV10": 3.578, "LDA": 3.404}, "potential's_step_mV": {"r²SCAN+rVV10": -1331.8, "LDA": -1202.9, "HSE06-D3(BJ)": -1407.2}, "upward_force_left_on_the_upper_layer_eV_per_A_per_cell": {"HSE06-D3(BJ)": -0.166}}, "eclipsed": {"sites": "AbA AbA", "energy_over_the_first_hollow_meV_per_cell": {"r²SCAN+rVV10": 63.25, "LDA": 63.36, "HSE06-D3(BJ)": 130.62}, "spacing_A": {"r²SCAN+rVV10": 4.038, "rev-vdW-DF2": 3.948, "optB86b-vdW": 3.952, "LDA": 3.969}, "potential's_step_mV": {"r²SCAN+rVV10": -1370.5, "rev-vdW-DF2": -1287.6, "optB86b-vdW": -1298.1, "LDA": -1265.0, "HSE06-D3(BJ)": -1446.1}, "upward_force_left_on_the_upper_layer_eV_per_A_per_cell": {"HSE06-D3(BJ)": -0.13}}}, "sliding_between_the_hollows": {"change_in_the_step_from_the_first_to_the_second_mV": {"r²SCAN+rVV10": 70.4, "rev-vdW-DF2": 78.9, "optB86b-vdW": 75.8, "LDA": 98.7, "HSE06-D3(BJ)": 68.3}, "half_the_change_in_polarisation_pC_per_m": {"r²SCAN+rVV10": 0.312, "rev-vdW-DF2": 0.349, "optB86b-vdW": 0.335, "LDA": 0.437, "HSE06-D3(BJ)": 0.302}, "methods_agree_on_that_change's_sign": "yes", "methods_agree_on_the_lower_hollow": "yes", "barrier_from_the_lower_hollow_meV_per_cell": {"r²SCAN+rVV10": 18.09, "LDA": 25.27}, "barrier_from_the_lower_hollow_meV_per_A2": {"r²SCAN+rVV10": 1.888, "LDA": 2.726}, "barrier_from_the_higher_hollow_meV_per_cell": {"r²SCAN+rVV10": 10.03, "LDA": 12.73}, "largest_shear_stress_out_of_the_lower_hollow_MPa": {"r²SCAN+rVV10": 462.0, "LDA": 692.0}}, "r²SCAN+rVV10_along_the_long_diagonal": {"shift_from_the_eclipsed_stacking_A": [0.0, 0.96, 1.92, 2.4, 2.88, 3.36, 3.84, 4.801], "energy_meV_per_cell": [63.25, 37.81, 0.0, 6.3, 9.81, 1.27, -8.06, 36.67], "spacing_A": [4.038, 3.805, 3.508, 3.553, 3.578, 3.514, 3.448, 3.794], "potential's_step_mV": [-1370.5, -1356.2, -1356.6, -1349.7, -1331.8, -1304.3, -1286.1, -1344.2]}, "r²SCAN+rVV10_structure_in_the_second_hollow": {"cell_A": [[2.8804, -1.663, 0.0], [2.8804, 1.663, 0.0], [0.0, 0.0, 24.0]], "fractional_positions": {"Se": "0.0000 0.0000 0.2886; 0.0000 0.0000 0.4264", "Mo": "0.3333 0.3333 0.3575", "Te": "0.6667 0.6667 0.5700", "W": "0.0000 0.0000 0.6495", "S": "0.6667 0.6667 0.7114"}}, "run_times": ["r²SCAN+rVV10 relaxation in VASP, 13 runs (3 to 6 atoms): 35 to 332 s each on 8 vCPUs (AMD EPYC, Intel Xeon).", "r²SCAN+rVV10 relaxation in VASP, 8 runs (3 to 6 atoms): 89 to 616 s each on 16 vCPUs (AMD EPYC, Intel Xeon).", "r²SCAN+rVV10 single point and bands in VASP, 2 runs (6 atoms): 117 to 188 s each on 16 vCPUs (AMD EPYC, Intel Xeon).", "r²SCAN+rVV10 single points in VASP, 2 runs (6 atoms): 405 to 569 s each on 8 vCPUs (AMD EPYC).", "rev-vdW-DF2 relaxation in VASP, 18 runs (3 to 6 atoms): 30 to 436 s each on 8 vCPUs (AMD EPYC, Intel Xeon).", "rev-vdW-DF2 single point and bands in VASP, 2 runs (6 atoms): 67 to 268 s each on 8 vCPUs (AMD EPYC).", "rev-vdW-DF2 single point and bands with spin–orbit coupling in VASP, 2 runs (6 atoms): 242 to 333 s each on 16 vCPUs (AMD EPYC).", "rev-vdW-DF2 single points in VASP, 2 runs (6 atoms): 366 to 742 s each on 8 vCPUs (AMD EPYC).", "optB86b-vdW relaxation in VASP, 18 runs (3 to 6 atoms): 21 to 299 s each on 8 vCPUs (AMD EPYC, Intel Xeon).", "optB86b-vdW single point and bands in VASP, 2 runs (6 atoms): 84 to 179 s each on 8 vCPUs (AMD EPYC).", "optB86b-vdW single points in VASP, 2 runs (6 atoms): 357 to 398 s each on 8 vCPUs (AMD EPYC).", "LDA relaxation in VASP, 18 runs (3 to 6 atoms): 11 to 342 s each on 8 vCPUs (AMD EPYC, Intel Xeon).", "LDA single point and bands in VASP, 2 runs (6 atoms): 78 to 103 s each on 8 vCPUs (AMD EPYC).", "LDA single points in VASP, 2 runs (6 atoms): 197 to 263 s each on 8 vCPUs (AMD EPYC).", "HSE06-D3(BJ) single point in VASP, 4 runs (6 atoms): 776 to 1,447 s each on 32 vCPUs (AMD EPYC).", "r²SCAN+rVV10 single points with spin in VASP, 2 runs (6 atoms): 365 to 592 s each on 8 vCPUs (AMD EPYC).", "r²SCAN+rVV10 single points of the layers, together and alone, in VASP, 2 runs (6 atoms): 250 to 253 s each on 8 vCPUs (AMD EPYC)."]}